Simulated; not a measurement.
{"formula": "Al4SiO8", "space_group": "C2/m", "property": "point defect", "of": {"defect": "interstitial O"}, "method": {"name": "HSE06 supercell at one k-point, with the atoms held where r²SCAN left them after a search in PBEsol, and corrected for its size", "program": "VASP 6.6.1, with our DFT code for the band gap and the permittivities, and pydefect 0.10.1 for the correction"}, "notes": ["Charges from +2 to −2 were calculated, in a supercell of 104 atoms whose images lie 10.7 Å apart. There, at one mean-value k-point, away from Γ, VASP relaxed 17 defect structures with PBEsol, and then, with r²SCAN, the best at each charge that the defect held. A relaxation stops, often at its first step in the second functional, once it is predicted to gain under 4 meV more in the first or 8 meV in the second, and that gain is counted. One that runs out of steps may have up to 50 meV left. The size correction (after Kumagai and Oba) uses a static permittivity of 7.1 to 10.0 by axis.", "Each charge's spin was chosen at a k-point that splits degenerate levels, and in PBEsol unless another came close there, so a higher one may be the true one. Only its likeliest places were calculated, so a lower one may have been missed. Only the nearest neighbours are listed, so longer bonds may be left out.", "The remaining notes are on the crystal's structure and ground state.", "The gap in r²SCAN is typically 20 to 30% too narrow, by our tests."], "caution": "Some of these results are doubtful; see the notes after them.", "values": {"host_band_gap_eV": 6.63, "stable_charges": [1, 0, -2], "transition_levels": [{"charges": "+1/0", "above_valence_band_eV": 1.11, "below_conduction_band_eV": 5.52}, {"charges": "0/-2", "above_valence_band_eV": 2.45, "below_conduction_band_eV": 4.18}]}, "structure": {"cell": {"a": 11.779, "b": 2.854, "c": 9.036, "beta": 125.56}, "sites": [["Al", "4i", 0.2415, 0, 0.6399], ["Al", "4i", 0.4611, 0, 0.2804], ["Si", "2a", 0, 0, 0], ["O", "4i", 0.1116, 0, 0.6974], ["O", "4i", 0.1577, 0, 0.2116], ["O", "4i", 0.3558, 0, 0.5391], ["O", "4i", 0.4427, 0, 0.0728]], "relaxed_in": "r²SCAN", "starting_structure": "a calculated one from the Open Quantum Materials Database"}, "ground_state": {"method": "r²SCAN", "program": "our DFT code", "energy_above_hull_meV_per_atom": 61, "magnetic_order": "none"}, "notes_on_the_results": {"notes": ["VASP then ran HSE06 on four of the defect's structures and on the perfect cell, with the atoms held. Those are the states that were stable in r²SCAN or might become so, and the hybrid hasn't tested any other charge. The valence-band top is the perfect cell's highest level, moved by r²SCAN's step from its k-point to the true top, and the gap of 6.6 eV is HSE06's by our DFT code.", "As the Fermi level rises through the gap, the defect's charge goes from +1 to 0, then −2. (+1/0) lies 1.11 eV above the valence-band top and 5.52 eV below the conduction-band bottom. (0/−2) lies 2.45 eV above the valence-band top and 4.18 eV below the conduction-band bottom. It takes more than one electron at once (negative U), and there the charge −1 lies 0.37 eV higher.", "Counting from the valence-band top, the study from r²SCAN's energies, in the same gap, has (+1/0) at 1.14 eV; (0/−2) at 2.45 eV.", "At a charge of −2, it has 3 Al at 1.72 to 1.89 Å, and one Al atom has moved 1.3 Å towards it. At a charge of 0, it has 1 O at 1.51 Å. At a charge of +1, with one unpaired electron and 77% of the atoms' spin on one O, it has 1 O at 1.38 Å.", "At a charge of +1, HSE06 leaves a force of 1.1 eV/Å, net of any in the perfect cell, on an atom, so that state might gain up to some tenths of an eV by relaxing.", "HSE06 often makes so wide a gap too narrow, by a few tenths of an eV or, in the widest, by over 2 eV, so levels may lie further from one edge or both than is given, and one just inside the true gap may be missed."], "on_the_method": {"known_error": "This sort of defect wasn't checked systematically, but donors' levels deeper than 0.1 eV were 0.3 eV from measured ones on average, and anion vacancies' 0.5 eV."}}, "run_times": {"this_property": ["Our DFT code, r²SCAN single point (13 atoms, 80 k-points): 5 s on 4 vCPUs (Intel Xeon 6975P-C).", "Our DFT code, HSE06 single point with band energies (13 atoms, 48 k-points, bands at 1 k-point): 3.9 min on 16 vCPUs (AMD EPYC).", "Our DFT code, r²SCAN single point with band energies (13 atoms, 144 k-points, bands at 4 k-points): 7 s on 4 vCPUs (AMD EPYC).", "Our DFT code, r²SCAN DFPT Γ-point phonons, permittivity and Born charges with their ground state (13 atoms, 80 k-points, further k-points of its own for the field's response): 16 s on 16 vCPUs (AMD EPYC).", "pydefect, finite-size charge corrections, 19 runs: 2 to 3 s each on 4 vCPUs, summing to 45 s.", "Its runs, timed or not, include those on the perfect crystal, and the semilocal search for the defect's structures."]}}